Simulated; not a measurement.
{"formula": "Mg2Al2S5", "space_group": "P-3m1", "property": "point defect", "of": {"defect": "Li on Mg's site"}, "method": {"name": "r²SCAN+rVV10 supercell at one k-point, searched from several starting structures in PBEsol, corrected for its size, and set against HSE06's band edges", "program": "VASP 6.6.1, with our DFT code for the band edges and the permittivity, and pydefect 0.10.1 for the correction", "known_error": "Twenty-four acceptors' levels were 0.26 eV from measured ones on average, and mostly too deep, and localised holes were up to 0.8 eV too deep; formation energies were 0.5 eV off for Schottky and Frenkel pairs, nearly all in halides, and a like calculation of neutral oxygen vacancies was 0.8 eV off."}, "notes": ["Charges from +1 to −1 were calculated, in a supercell of 63 atoms whose images lie 9.7 Å apart. There, at one mean-value k-point, away from Γ, VASP relaxed ten defect structures with PBEsol, and then, with r²SCAN+rVV10, the best at each charge that the defect held. A relaxation stops, often at its first step in the second functional, once it is predicted to gain under 4 meV more in the first or 8 meV in the second, and that gain is counted. One that runs out of steps may have up to 50 meV left. The size correction (after Kumagai and Oba) uses a static permittivity of 6.6 to 9.6 by axis.", "This Li has no valence electron left to give once the defect's charge is −1, so at +1 the further holes are on the host's atoms. Only the nearest neighbours are listed, so longer bonds may be left out. HSE06 often makes so wide a gap too narrow, by a few tenths of an eV or, in the widest, by over 2 eV, so levels may lie further from one edge or both than is given, and one just inside the true gap may be missed. The edges' error also passes into the formation energies of charged states, and of those with a shallow or localised carrier.", "The remaining notes are on the crystal's structure and ground state.", "The gap in r²SCAN+rVV10 is typically 20 to 30% too narrow, by our tests."], "caution": "Some of these results are doubtful; see the notes after them.", "structure": {"cell": {"a": 3.683, "c": 15.205}, "sites": [["Mg", "2d", "1/3", "2/3", 0.0992], ["Al", "2d", "1/3", "2/3", 0.6692], ["S", "1a", 0, 0, 0], ["S", "2d", "1/3", "2/3", 0.3934], ["S", "2d", "1/3", "2/3", 0.811]], "relaxed_in": "r²SCAN+rVV10", "starting_structure": "a calculated one, made by putting other elements into a structure from the Materials Project or the Crystallography Open Database and relaxing it with the learned potential PET-OMat"}, "values": {"host_band_gap_eV": 2.94, "stable_charges": [1, 0, -1], "transition_levels": [{"charges": "+1/0", "above_valence_band_eV": null, "below_conduction_band_eV": null}, {"charges": "0/-1", "above_valence_band_eV": 0.68, "below_conduction_band_eV": 2.26, "kind": "hole localised at the defect"}], "formation_energy_with_fermi_level_at_valence_band_top_eV": {"+1": 1.24, "0": 1.28, "-1": 1.96}, "formation_energy_with_fermi_level_in_mid_gap_eV": 0.49, "growth_for_these_energies": {"favours_the_defect": "most", "chemical_potentials_from_elements_at_0_K_eV": {"Li": -2.63, "Mg": -3.38}, "in_equilibrium_with": ["the phases into which the crystal would decompose, in its place", "solid MgS from the Materials Project", "solid MgAl₂S₄ from the Materials Project", "solid MgS₂ (structure by analogy)", "solid LiAlS₂ from the Materials Project"]}, "unpaired_electrons": {"+1": 0, "0": 1, "-1": 0}}, "ground_state": {"method": "r²SCAN+rVV10", "program": "our DFT code", "energy_above_hull_meV_per_atom": 29, "magnetic_order": "none"}, "notes_on_the_results": {"notes": ["Aligned by the mean electrostatic potential, HSE06's valence-band top lies 0.41 eV below r²SCAN+rVV10's, and its conduction-band bottom 0.09 eV above r²SCAN+rVV10's, whose gap is 2.44 eV with the supercell's settings. Unless it is said below, a deep level stays put while those edges move, so its depth changes by that edge's shift.", "The level (+1/0) isn't settled, since if the localised hole comes out too deep, it comes out too near the valence band. The crossing (+1/−1) doesn't depend on that, and lies 0.36 eV above the valence-band top. At the level (0/−1) the hole is localised on and around one S (one with 1 Al, 1 Li and 2 Mg neighbours). Its energy is taken from the orbital that it empties, in the distorted cell with that orbital filled, since r²SCAN would spread it out, and moves with the valence-band top from r²SCAN to HSE06. In our tests holes that spread this far over their neighbours came out 0.2 to 0.3 eV too deep in a cell of the usual size.", "At a charge of −1, it has 6 S at 2.49 to 2.65 Å, where Mg had 6 S at 2.53 to 2.61 Å. At a charge of +1, it has 6 S at 2.40 to 2.64 Å, where Mg had 6 S at 2.53 to 2.61 Å, and lies 0.4 Å off the site, and 2 S atoms have moved 0.8 Å off their sites, and two S have formed a bond of 2.13 Å. At a charge of 0 the defect has the localised hole. 37% of its orbital is on one S, with 37% in all on three more S nearby. The first S's bond to Al, of 2.13 Å, lengthens by 0.04 Å, its bond to Li, of 2.49 Å, lengthens by 0.21 Å, and its 2 bonds to Mg, of 2.51 Å, lengthen by between 0.06 and 0.11 Å.", "These energies put the crystal 29 meV per atom above its competing phases of other formulas, which is within the functional's error, so it is taken as level with them, which narrows the chemical potentials' range or fixes them.", "The following capture's numbers are only for information, and aren't settled, since the carrier is loosely trapped, and in GaN such a one's emission came out 0.8 eV too low. At a charge of 0 the defect can capture an electron from the conduction-band bottom, which frees 2.26 eV. The atoms then move, by 1.6 amu^½ Å in mass-weighted distance, and give 0.49 eV to phonons, so the emission peaks at 1.77 eV. Of that relaxation, 0.20 eV is the correction for the cell's size, mostly for the ions' polarisation beyond it. The motion and its forces are only those within the cell. By the forces that set off that motion, the phonons' mean energy is 44 meV, and so the Huang–Rhys factor is 11. That makes the band 0.34 eV wide at half its height in the cold, and 0.42 eV at 300 K. The two states' parabolas cross 1.6 eV up, which is the classical barrier to capture without light. Any error in HSE06's gap passes into these energies.", "These numbers aren't settled, and are only for information. Counted from the valence-band top, the runs put the level (+1/0) at 0.04 eV.", "With the Fermi level less than 0.98 eV below the conduction-band bottom its energy is below zero, so it would form until it had pushed the Fermi level back."]}, "run_times": {"this_property": ["Our DFT code, r²SCAN single point, 2 runs (9 atoms): 6 s (300 k-points) and 8 s (72 k-points) on 4 vCPUs (AMD EPYC).", "Our DFT code, r²SCAN single point with band energies, 2 runs (9 atoms, 72 k-points): 7 s (bands at 26 k-points) and 11 s (bands at 74 k-points) on 4 vCPUs (AMD EPYC).", "Our DFT code, HSE06 single point with band energies (9 atoms, 72 k-points, bands at 1 k-point): 22 s on 16 vCPUs (AMD EPYC).", "Our DFT code, r²SCAN single point with band energies (9 atoms, 144 k-points, bands at 4 k-points): 6 s on 4 vCPUs (Intel Xeon 6975P-C).", "Our DFT code, r²SCAN DFPT Γ-point phonons, permittivity and Born charges with their ground state (9 atoms, 144 k-points, further k-points of its own for the field's response): 74 s on 4 vCPUs (Intel Xeon 6975P-C).", "pydefect, finite-size charge corrections, 15 runs: 2 to 4 s each on 4 vCPUs, summing to 38 s.", "Its runs, timed or not, include those on the perfect crystal, and any on an element, but not those behind its hull of competing phases."]}}